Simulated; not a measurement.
{"material": "Pm-3m CoGa(110) on Pm-3m NiAl(110)", "family": "joints between two conductors", "design": {"substrate": "NiAl", "film": "CoGa", "fit": 1}, "method": "One abrupt interface between two stoichiometric slabs in vacuum, at 0 K, with the film strained to the substrate. Indices are on the axes of each space group's standard setting. Each crystal was relaxed beforehand in r²SCAN+rVV10 in VASP. The learned potential PET-MAD ranked its faces and endings, and with D3 chose the arrangement, and but for magnetic metals and some other magnets set the film's thinning and inner displacements and each slab's far face, which DFT holds as they are. r²SCAN+rVV10 in our DFT code (PAW, 480 eV, dipole correction) relaxed up to 6 Å on each side of the interface, and the same atoms of each slab alone, for up to three pairs of endings. The values are those of the pair with the highest work of separation less the cost of its two cuts, which is the potential's less what the bare slabs gain in DFT.", "check_against_measurements": {"summary": "The works were compared with published values for 30 pairs. The 6 pairs of solid elements, whose values rest on estimated surface energies, were 0.27 J/m² off (root mean square), but the 24 of a metal on a carbide, nitride or boride, mostly measured as liquid drops and then raised by 28% (the median by which the solid metals' calculated surface energies exceed their liquids' measured surface tensions), were 1.3 J/m² too high on average, and their differences hardly beat predicting none (1.15 against 1.26 J/m²). The work functions of 41 faces, nearly all of elements, were 0.31 eV off, and 0.11 eV too low on average. Works between other compounds, and the distance, are unchecked. About a fifth of the library was added after this comparison: most of its magnets, ordered alloys and semimetals, every crystal of over 24 atoms, and those with Pr, Nd or a noble gas.", "properties": {"work of separation": {"bar": "missed, with an error in a change of 1.18 J/m², against a bar of 0.45 and 1.44 for predicting no change", "least_change_taken_as_resolved": "1.45 J/m²"}, "contact potential": {"bar": "missed, with an error in a change of 0.41 eV, against a bar of 0.30 and 0.82 for predicting no change", "least_change_taken_as_resolved": "0.45 eV"}}}, "warnings": ["CoGa is taken to have no magnetic order, and so has no spin here, whether or not r²SCAN would give it a moment.", "Nothing tests how far the two crystals would react in time, or whether this interface could be grown. Other faces, endings or oxygen contents can give very different values."], "substrate": {"formula": "NiAl", "space_group": "Pm-3m", "lattice_lengths_A": [2.857, 2.857, 2.857], "face": "(110)", "cells_in_the_ending": 1, "outer_planes_before_relaxing": "NiAl, NiAl at 2.0 Å", "on_the_relaxed_bare_face": "each element's outermost atom lies at a depth of 0.0 Å for Al and 0.2 Å for Ni", "bare_work_function_eV": 4.89}, "film": {"formula": "CoGa", "space_group": "Pm-3m", "lattice_lengths_A": [2.836, 2.836, 2.836], "face": "(110)", "cells_in_the_ending": 1, "outer_planes_before_relaxing": "CoGa, CoGa at 2.0 Å", "on_the_relaxed_bare_face": "each element's outermost atom lies at a depth of 0.0 Å for Ga and 0.3 Å for Co", "note": "The lattice lengths are the unstrained crystal's, and the bare levels the strained film's.", "bare_work_function_eV": 5.02}, "fit": "1 cell of CoGa(110) on 1 of NiAl(110), with [001] along [001], in 11.5 Å² and 24 atoms; the film is strained by +0.8% and +0.8% in the plane and −0.4% along its normal", "values": {"work_of_separation_J_per_m2": 3.9, "shortest_distance_across_A": 2.44, "contact_potential_eV": 0.13}, "standard_errors": {}, "definitions": {"work_of_separation_J_per_m2": "The energy to part the interface into two relaxed slabs, with the film still strained.", "shortest_distance_across_A": "The shortest distance between an atom of the substrate and one of the film.", "contact_potential_eV": "The film's work function less the substrate's, on the bare faces that join."}, "search": ["the learned potential PET-MAD, with D3's dispersion, relaxed 32 placings, and has a work of separation of 4.09 J/m² for this one", "NiAl ends, before relaxing and in one cell of its face, in NiAl, NiAl at 2.0 Å", "CoGa ends, before relaxing and in one cell of its face, in CoGa, CoGa at 2.0 Å"], "other_endings": [], "bonding": "shortest distance across 2.44 Å (Ga–Ni, the film's atom first); contacts within 1.17 times their covalent radii and 0.7 Å of both atoms' shortest: Ga–Ni 17.3 per nm² at 2.44 Å, Co–Al 17.3 per nm² at 2.47 Å, Ga–Al 8.7 per nm² at 2.83 Å, Co–Ni 17.3 per nm² at 2.84–2.86 Å", "structure": {"cell_A": [[2.857, 0.0, 0.0], [0.0, 4.041, 0.0], [0.0, 0.0, 35.84]], "symbols": "Ni Al Ni Al Ni Al Ni Al Ni Al Ni Al Co Ga Co Ga Co Ga Co Ga Co Ga Co Ga", "substrate_atoms": 12, "positions_from_the_learned_potential_A": [[0.0, 2.02, 6.96], [1.43, 0.0, 6.82], [2.86, 4.04, 8.94], [1.43, 2.02, 8.88], [0.0, 2.02, 10.9], [1.43, 4.04, 10.91], [0.0, 0.01, 12.92], [1.43, 2.03, 12.92], [0.0, 2.05, 14.93], [1.43, 0.02, 14.93], [0.0, 0.04, 16.94], [1.43, 2.06, 16.93], [0.0, 0.06, 28.75], [1.43, 2.08, 29.02], [0.0, 2.08, 26.83], [1.43, 0.06, 26.87], [0.0, 0.06, 24.86], [1.43, 2.08, 24.88], [0.0, 2.08, 22.89], [1.43, 0.06, 22.89], [0.0, 0.06, 20.91], [1.43, 2.08, 20.91], [0.0, 2.07, 18.93], [1.43, 0.05, 18.92]], "relaxed_positions_A": [[0.0, 2.02, 6.96], [1.43, 0.0, 6.82], [2.86, 4.04, 8.94], [1.43, 2.02, 8.88], [0.0, 2.02, 10.9], [1.43, 4.04, 10.91], [0.0, 0.01, 12.92], [1.43, 2.03, 12.93], [0.0, 2.04, 14.94], [1.43, 0.02, 14.94], [0.0, 0.03, 16.96], [1.43, 2.05, 16.95], [0.0, 0.06, 28.8], [1.43, 2.08, 29.08], [0.0, 2.07, 26.89], [1.43, 0.05, 26.93], [0.0, 0.06, 24.92], [1.43, 2.08, 24.94], [0.0, 2.08, 22.93], [1.43, 0.06, 22.94], [0.0, 0.05, 20.95], [1.43, 2.07, 20.95], [0.0, 2.07, 18.97], [1.43, 0.05, 18.94]], "largest_force_eV_per_A": 0.019}, "run_times": ["structure search with the learned potential PET-MAD and D3 (24 atoms): 73 s on 16 vCPUs (AMD EPYC).", "r²SCAN+rVV10 relaxation of a slab in our DFT code, 3 runs (12 to 24 atoms): 18 to 31 s each on 16 vCPUs (Intel Xeon).", "r²SCAN+rVV10 single point of a slab in our DFT code, 3 runs (12 to 24 atoms): 13 to 63 s each on 16 vCPUs (Intel Xeon)."]}